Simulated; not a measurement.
{"formula": "MnRh2TeO8", "space_group": "P2/m", "property": "magnetic ground state among collinear orders", "method": {"name": "r²SCAN+U (U = 1.7 eV on Mn)", "program": "dft", "known_error": "On oxides and halides with a U in our tests, it told rightly whether a magnet has a net moment or is an antiferromagnet in 158 of 184, missed measured ordered moments by 0.3 μB on average, and gave an order to 10 of 11 that really have none. Its competing phases and elements may have used any of our builds. Put on one zero, their energies agreed within 0.13 meV per atom in nine of ten, but about one magnetic run in fifty ended in another state."}, "notes": ["The moments are spins alone, and a site's is that within a sphere whose radius is about 0.4 of its atom's shortest bond.", "A label such as O1 counts that element's sites, in the structure's order.", "The values with spin–orbit coupling rest on a further run, with no atom moved and the spins started along c. All the others leave it out.", "The polarisation is averaged over about 0.1 eV."], "caution": "Some of these results are doubtful; see the notes after them.", "structure": {"cell": {"a": 4.492, "b": 6.211, "c": 4.596, "beta": 90.94}, "sites": [["Mn", "1a", 0, 0, 0], ["Rh", "2l", 0.5, 0.246, 0.5], ["Te", "1b", 0, 0.5, 0], ["O", "2m", 0.2868, 0, 0.3215], ["O", "2n", 0.2828, 0.5, 0.3221], ["O", "4o", 0.2079, 0.2583, 0.8261]], "relaxed_in": "r²SCAN+U (U = 1.7 eV on Mn)", "starting_structure": "a calculated one from the Alexandria database"}, "values": {"magnetic_order": "ferromagnetic", "kind_of_order_is_decided_in_this_method": true, "net_moment_μB_per_formula_unit": 3.0, "magnetisation_T": 0.27, "site_moments_μB": {"Mn": 3.37, "Rh": -0.19, "O1": -0.17}, "spin_polarisation_at_fermi_level_percent": 97, "whole_band_gap_of_the_insulating_spin_eV": 0.34, "with_spin_orbit": {"sizes_of_spin_moments_μB": {"Mn": 3.37, "Rh": 0.19, "O": {"from": 0.0, "to": 0.17}}, "net_spin_moment_μB_per_formula_unit": 3.01}, "without_it_on_the_same_k_points": {"sizes_of_spin_moments_μB": {"Mn": 3.37, "Rh": 0.19, "O": {"from": 0.0, "to": 0.17}}, "net_spin_moment_μB_per_formula_unit": 3.0}, "list_of_orders_from_another_structure_or_filling": [{"order": "parallel spins", "energy_meV_per_magnetic_atom": 0}, {"order": "spins opposed in none of the Mn–Mn pairs at 4.48 Å, none at 4.59 Å and all at 6.20 Å", "energy_meV_per_magnetic_atom": 39}, {"order": "spins opposed in all of the Mn–Mn pairs at 4.48 Å, all at 4.59 Å and none at 6.20 Å", "energy_meV_per_magnetic_atom": 41}, {"order": "spins opposed in all of the Mn–Mn pairs at 4.48 Å, none at 4.59 Å and none at 6.20 Å", "energy_meV_per_magnetic_atom": 57}]}, "ground_state": {"method": "r²SCAN+U", "program": "dft", "energy_above_hull_meV_per_atom": 37}, "notes_on_the_results": {"notes": ["By their coarse meshes of k-points, the list's energies can be several meV off.", "The runs in the list of orders had another structure, spin state or filling of the orbitals than the ground state, so their energies don't measure the coupling of its spins.", "This is the lowest state found from 16 collinear starts. The list's distances and energies, per Mn, are from rougher runs with fewer k-points, on the structure to which parallel spins first relaxed. With the two compared states relaxed and with the full k-points, the best other state lies 36 meV per Mn higher. The list leaves out further states.", "Parallel spins end 8.3 meV per Mn lower from a later start than from their first one, which may come from another structure, other moments or another filling of the orbitals.", "A distortion to a lower symmetry strains the crystal by up to 1.3% and shifts atoms by up to 0.04 Å, which is averaged out in the structure that is given. Before that averaging, Mn has 6 O (2 at 1.94, 2 at 1.96 and 2 at 2.09 Å).", "The electrons with a U may settle in several states, and this is the lowest that a search found in this cell.", "r²SCAN+U can leave a compound of trivalent Mn without a gap, and in another magnetic order, where the real one is an insulating antiferromagnet.", "It is a half-metal, with its gap in the minority spin.", "The crystal comes out as a metal with its U, which suits insulators: a U favours moments, and an order of charges or orbitals that would open a gap can be missed.", "The search for its ground state included starts in which octahedra of Mn had been given a Jahn–Teller distortion, and the lowest state came from those. Other distortions weren't searched for, so the crystal may be unstable against one.", "Only some of the orders were run again on the ground state's own structure, so another may lie closer.", "Its competing phases had fewer starts in their searches, so one with Mn may have a lower state too, which would raise the energy above the hull."]}}